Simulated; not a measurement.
{"material": "amorphous SiO₂/largely crystalline HfO₂ with an oxide layer of 50% Ba and 50% Th", "family": "dipole layers between amorphous silica and largely crystalline hafnia", "design": {"dopant": "Ba", "codopant": "Th", "share": 50}, "added_cations_1e14_per_cm2": {"Ba": 3.63, "Th": 3.63}, "method": "Learned potentials made this structure. NEP89 quenched the two films, and PET-MAD relaxed them, and then, with every mass set to 25 u, melted the middle of the stack at 5000 K, held it at 3200 K for 4.5 ps, cooled it to 1400 K in 9 ps and then to 100 K, and relaxed it. r²SCAN at 500 eV (PAW, Γ point, dipole correction) then relaxed it for up to 12 steps, towards 0.12 eV/Å. Atoms tagged 0 stayed where the potentials put them, and those tagged 2 moved as one body. The undoped stacks' and crystalline oxides' values were calculated beforehand in the DFT code, with the same PAW files. A threshold shift is the vacuum step of a blank, which is the same stack with a layer of HfO₂, less this stack's.", "check_against_measurements": "This method missed its check: for six elements, differences between mean shifts were 0.32 V off, where 0.25 was allowed and predicting no change gives 0.44. That supports a large change's direction, and not its size. The other quantities are unchecked. No measured shift was compared for Ba. No measured shift was compared for Th.", "limits": "There is no silicon channel, gate metal or fixed charge, and the layer was put at the interface by hand. The potentials have no explicit long-range electrostatics. PET-MAD's energies favour large dipoles more than r²SCAN's do, so it probably exaggerates differences between layers. The slab's free faces can set its gap. The melt's height is fixed by an assumed volume for each oxide, which the added thickness mostly repeats.", "note": "This is one small glass. Its step scatters from glass to glass by 0.6 to 1.2 V, depending on the layer, so only the mean of many is a prediction. A state's shares are as the DFT code divides it among the atoms, and another division would give other shares.", "zero_of_the_shifts": "The blank only adds HfO₂ to HfO₂, which should shift nothing, yet its vacuum step lies 0.26 ± 0.05 V from that of the stack with no layer, for an unknown cause. So the zero of these shifts is unsure by about that much, and those from the blank were mostly more negative than the measured ones.", "threshold_shift_of_all_cells_V": {"mean": -1.018, "standard_error": 0.074, "cells": 128, "mean_from_the_stack_with_no_layer": -0.753}, "r2SCAN": {"vacuum_step_hafnia_less_silica_eV": -2.196, "slab_gap_eV": 2.925, "highest_filled_state_shares": {"O": 0.94, "Si": 0.05, "Hf": 0.0, "Th": 0.0, "Ba": 0.01}, "lowest_empty_state_shares": {"O": 0.45, "Si": 0.01, "Hf": 0.26, "Th": 0.09, "Ba": 0.19}, "threshold_shift_V": 0.612, "largest_force_left_eV_per_angstrom": 0.06, "dopants": {"Ba": {"effective_coordination_number": 4.67, "oxygen_bond_angstrom": 2.655, "share_of_its_oxygens_on_Si": 0.61, "share_of_its_oxygens_on_Hf": 0.5}, "Th": {"effective_coordination_number": 6.54, "oxygen_bond_angstrom": 2.383, "share_of_its_oxygens_on_Si": 0.5, "share_of_its_oxygens_on_Hf": 0.64}}, "Si_O_Si_bridges": 39, "oxygens_on_one_Si": 17, "O_O_bonds": 0}, "structure_from_the_learned_potentials": {"cell_angstrom": [10.5, 10.5, 30.0], "elements": "O O Si O O O O Si O O O Si O O O Si O Si Si O O O O O O O Si O Si Si O O O Si O O Si O Si O Si O O O O Si O O Si O Si O O O O Si O O Si O O Si Si O O Si Si O Si Si O O O Hf O Hf O Hf Hf Hf Hf Hf O O O O O Hf O O O O O O O Hf O Hf O Hf O Hf O O Hf O Hf O Hf O O O Hf O O O O Hf O O O O O Hf O Hf Hf O O O Hf O Hf O O O O Hf O Hf O O O O Th Th O Ba O O O Ba O O Ba O O Ba O Th Th O O O", "tags": "01110110011110011111010011011001010100000110011000001100011110110000110111122212122222121112121122212221112212111122212212121121121111112222212111111111111111111111", "positions_angstrom": [[8.967, 6.445, 8.396], [6.264, 9.67, 14.767], [2.915, 0.717, 13.292], [5.103, 6.75, 9.938], [9.405, 0.626, 8.282], [0.155, 5.073, 12.702], [9.258, 4.926, 10.527], [9.169, 3.607, 6.527], [5.308, 5.463, 5.568], [7.099, 1.863, 15.028], [0.502, 0.668, 10.362], [6.405, 8.33, 15.686], [5.578, 8.887, 11.202], [7.286, 8.563, 8.159], [1.901, 3.538, 7.809], [2.512, 8.282, 13.749], [5.699, 2.332, 7.205], [2.03, 4.302, 9.201], [9.593, 10.498, 9.759], [3.109, 9.484, 10.046], [4.008, 9.13, 7.648], [3.588, 4.751, 9.411], [6.119, 5.39, 8.001], [0.86, 5.498, 9.069], [8.532, 0.112, 10.942], [10.024, 2.673, 11.774], [3.455, 10.267, 8.644], [8.66, 6.893, 14.078], [4.019, 9.31, 11.386], [6.698, 5.622, 6.449], [3.082, 10.198, 5.486], [1.831, 1.615, 12.475], [2.336, 0.606, 7.82], [0.907, 2.02, 11.195], [7.866, 4.524, 6.102], [4.044, 0.225, 12.199], [9.377, 0.523, 6.655], [7.292, 7.122, 6.093], [1.704, 3.716, 6.206], [3.676, 7.601, 5.353], [1.979, 0.696, 6.225], [3.374, 8.195, 12.371], [7.675, 7.485, 10.493], [3.804, 6.419, 7.533], [4.608, 0.813, 9.167], [1.346, 5.696, 13.586], [6.319, 2.567, 9.976], [8.884, 2.026, 6.202], [8.414, 7.812, 9.07], [9.402, 3.874, 8.112], [4.685, 5.792, 8.724], [0.396, 0.261, 6.077], [1.643, 3.2, 10.352], [3.198, 7.684, 15.086], [2.661, 4.949, 5.643], [9.754, 5.168, 9.017], [0.123, 4.007, 5.844], [3.232, 10.402, 16.769], [6.945, 3.355, 15.691], [8.118, 4.437, 15.523], [7.813, 8.412, 16.518], [7.172, 8.71, 6.525], [9.498, 4.207, 11.953], [3.738, 1.417, 14.471], [8.358, 9.813, 6.156], [4.127, 9.036, 6.032], [3.829, 6.07, 5.95], [2.122, 2.226, 5.649], [6.119, 7.342, 11.028], [5.616, 2.012, 8.695], [5.762, 9.239, 5.859], [9.668, 8.818, 9.492], [0.116, 1.917, 20.63], [7.067, 3.349, 19.267], [0.109, 4.598, 20.969], [3.676, 9.659, 23.112], [0.175, 5.778, 24.592], [1.924, 1.822, 24.216], [2.196, 1.433, 17.572], [7.172, 4.415, 23.122], [5.535, 6.076, 20.514], [1.925, 7.075, 24.22], [8.915, 5.825, 22.641], [7.177, 8.223, 24.647], [8.912, 0.574, 22.629], [0.174, 8.22, 24.643], [3.694, 10.381, 20.883], [0.174, 4.412, 23.118], [7.134, 9.93, 20.901], [2.431, 2.258, 19.398], [1.667, 4.696, 18.916], [5.427, 8.544, 22.832], [0.065, 7.137, 20.788], [1.923, 5.824, 22.637], [0.483, 2.352, 17.337], [0.187, 8.55, 19.247], [7.172, 2.97, 24.645], [7.174, 9.661, 23.113], [8.921, 3.298, 22.829], [8.897, 6.01, 20.462], [8.923, 8.545, 22.829], [0.173, 9.66, 23.114], [7.169, 0.528, 24.587], [5.649, 4.922, 18.881], [7.248, 5.643, 13.902], [1.519, 10.342, 18.777], [8.92, 1.824, 24.215], [5.422, 3.298, 22.831], [1.816, 0.674, 20.579], [5.426, 5.827, 22.639], [2.191, 7.654, 19.648], [8.921, 4.602, 18.933], [0.033, 3.327, 19.189], [8.786, 2.108, 18.871], [3.676, 0.525, 24.586], [1.926, 3.295, 22.826], [0.174, 2.968, 24.638], [8.873, 0.749, 20.477], [5.421, 0.575, 22.627], [3.675, 8.219, 24.643], [7.181, 4.644, 20.959], [1.924, 8.545, 22.828], [9.065, 7.306, 18.823], [5.426, 7.074, 24.225], [7.232, 7.16, 20.634], [3.75, 4.009, 18.733], [5.422, 1.821, 24.216], [3.652, 2.771, 17.088], [7.218, 1.951, 20.77], [0.166, 0.527, 24.585], [5.515, 0.798, 20.445], [0.914, 8.125, 17.403], [1.728, 5.936, 20.541], [9.075, 9.93, 18.92], [3.602, 5.714, 17.351], [0.198, 9.877, 20.994], [7.171, 5.778, 24.603], [8.923, 7.075, 24.224], [3.671, 2.967, 24.645], [3.674, 4.411, 23.119], [1.921, 0.572, 22.633], [5.058, 2.609, 19.643], [3.674, 5.777, 24.594], [3.648, 5.011, 20.774], [7.022, 8.611, 18.807], [5.206, 0.712, 16.15], [5.989, 6.841, 15.151], [9.431, 8.5, 12.411], [6.62, 2.904, 17.227], [5.967, 0.234, 18.537], [1.152, 7.379, 13.452], [8.993, 0.777, 16.691], [2.086, 9.871, 13.832], [1.372, 5.31, 15.154], [9.746, 6.28, 16.454], [2.868, 5.373, 13.161], [8.097, 4.159, 12.722], [6.823, 1.567, 12.133], [6.228, 6.494, 12.367], [3.173, 8.101, 17.641], [3.818, 5.331, 15.196], [5.337, 8.722, 16.9], [5.737, 4.114, 14.839], [4.956, 7.615, 19.387]]}, "structure_after_r2SCAN": {"cell_angstrom": [10.5, 10.5, 30.0], "elements": "O O Si O O O O Si O O O Si O O O Si O Si Si O O O O O O O Si O Si Si O O O Si O O Si O Si O Si O O O O Si O O Si O Si O O O O Si O O Si O O Si Si O O Si Si O Si Si O O O Hf O Hf O Hf Hf Hf Hf Hf O O O O O Hf O O O O O O O Hf O Hf O Hf O Hf O O Hf O Hf O Hf O O O Hf O O O O Hf O O O O O Hf O Hf Hf O O O Hf O Hf O O O O Hf O Hf O O O O Th Th O Ba O O O Ba O O Ba O O Ba O Th Th O O O", "tags": "01110110011110011111010011011001010100000110011000001100011110110000110111122212122222121112121122212221112212111122212212121121121111112222212111111111111111111111", "positions_angstrom": [[8.967, 6.445, 8.396], [5.858, 9.826, 14.576], [2.787, 0.82, 13.237], [5.066, 6.827, 9.88], [9.405, 0.626, 8.282], [0.016, 5.164, 12.706], [9.2, 4.966, 10.507], [9.169, 3.607, 6.527], [5.308, 5.463, 5.568], [6.95, 2.016, 15.07], [0.405, 0.71, 10.405], [6.109, 8.556, 15.566], [5.511, 8.97, 11.179], [7.286, 8.563, 8.159], [1.901, 3.538, 7.809], [2.376, 8.389, 13.714], [4.95, 2.79, 7.334], [2.022, 4.312, 9.194], [9.525, 10.527, 9.768], [3.06, 9.498, 10.032], [4.008, 9.13, 7.648], [3.566, 4.781, 9.443], [6.119, 5.39, 8.001], [0.86, 5.498, 9.069], [8.408, 0.174, 10.894], [9.9, 2.753, 11.771], [3.455, 10.267, 8.644], [8.495, 7.017, 14.052], [3.951, 9.375, 11.386], [6.698, 5.622, 6.449], [3.082, 10.198, 5.486], [1.684, 1.728, 12.487], [2.336, 0.606, 7.82], [0.781, 2.095, 11.188], [7.866, 4.524, 6.102], [3.916, 0.322, 12.149], [9.377, 0.523, 6.655], [7.292, 7.122, 6.093], [1.704, 3.716, 6.206], [3.676, 7.601, 5.353], [1.979, 0.696, 6.225], [3.307, 8.28, 12.391], [7.627, 7.517, 10.478], [3.804, 6.419, 7.533], [4.608, 0.813, 9.167], [1.178, 5.815, 13.6], [6.056, 2.814, 9.948], [8.884, 2.026, 6.202], [8.414, 7.812, 9.07], [9.402, 3.874, 8.112], [4.685, 5.792, 8.724], [0.396, 0.261, 6.077], [1.572, 3.223, 10.335], [2.986, 7.832, 15.096], [2.661, 4.949, 5.643], [9.754, 5.168, 9.017], [0.123, 4.007, 5.844], [2.964, 10.781, 16.798], [6.708, 3.537, 15.646], [7.894, 4.608, 15.541], [7.503, 8.812, 16.395], [7.172, 8.71, 6.525], [9.372, 4.289, 11.96], [3.571, 1.58, 14.4], [8.358, 9.813, 6.156], [4.127, 9.036, 6.032], [3.829, 6.07, 5.95], [2.122, 2.226, 5.649], [6.055, 7.429, 10.979], [5.241, 2.262, 8.735], [5.762, 9.239, 5.859], [9.633, 8.842, 9.523], [-0.285, 2.306, 20.525], [6.672, 3.703, 19.145], [-0.315, 4.985, 20.868], [3.252, 10.078, 23.006], [-0.249, 6.197, 24.486], [1.5, 2.242, 24.109], [1.889, 1.853, 17.474], [6.748, 4.834, 23.016], [5.138, 6.454, 20.412], [1.501, 7.494, 24.114], [8.491, 6.244, 22.534], [6.753, 8.642, 24.54], [8.488, 0.993, 22.522], [-0.25, 8.64, 24.536], [3.276, 10.772, 20.783], [-0.25, 4.831, 23.011], [6.73, 10.307, 20.801], [2.068, 2.646, 19.305], [1.233, 5.085, 18.823], [5.003, 8.964, 22.725], [-0.348, 7.522, 20.708], [1.499, 6.243, 22.53], [0.154, 2.73, 17.249], [-0.195, 8.913, 19.143], [6.748, 3.389, 24.538], [6.75, 10.08, 23.006], [8.497, 3.718, 22.722], [8.495, 6.373, 20.359], [8.5, 8.964, 22.722], [-0.251, 10.079, 23.007], [6.745, 0.947, 24.48], [5.267, 5.283, 18.794], [7.064, 5.78, 13.873], [1.055, 10.774, 18.647], [8.496, 2.243, 24.108], [4.999, 3.717, 22.724], [1.4, 1.059, 20.455], [5.002, 6.246, 22.532], [1.778, 8.04, 19.555], [8.501, 4.949, 18.834], [-0.38, 3.687, 19.071], [8.4, 2.443, 18.736], [3.252, 0.944, 24.479], [1.502, 3.714, 22.719], [-0.249, 3.387, 24.531], [8.473, 1.127, 20.359], [4.998, 0.994, 22.52], [3.251, 8.638, 24.536], [6.771, 5.021, 20.864], [1.501, 8.964, 22.722], [8.693, 7.648, 18.717], [5.002, 7.493, 24.118], [6.838, 7.535, 20.529], [3.342, 4.409, 18.684], [4.998, 2.24, 24.109], [3.196, 3.326, 16.935], [6.813, 2.324, 20.648], [-0.258, 0.946, 24.478], [5.11, 1.159, 20.334], [0.53, 8.516, 17.297], [1.302, 6.324, 20.44], [8.671, 10.27, 18.832], [3.241, 6.109, 17.369], [-0.21, 10.266, 20.888], [6.747, 6.197, 24.496], [8.499, 7.494, 24.118], [3.247, 3.386, 24.538], [3.25, 4.83, 23.013], [1.497, 0.991, 22.526], [4.654, 2.95, 19.512], [3.25, 6.196, 24.488], [3.235, 5.405, 20.683], [6.668, 8.953, 18.709], [4.988, 0.9, 16.059], [5.817, 7.01, 15.132], [9.314, 8.565, 12.368], [6.174, 3.2, 17.146], [5.577, 0.522, 18.45], [1.021, 7.493, 13.389], [8.891, 0.951, 16.567], [1.959, 9.981, 13.784], [1.141, 5.49, 15.178], [9.505, 6.51, 16.42], [2.708, 5.454, 13.233], [7.962, 4.276, 12.713], [6.66, 1.708, 12.02], [6.1, 6.59, 12.323], [2.826, 8.429, 17.549], [3.581, 5.416, 15.282], [5.037, 8.969, 16.784], [5.549, 4.254, 14.703], [4.568, 7.994, 19.297]]}, "run_times": ["melt and quench of 2 cells with the learned potential PET-MAD, 64 runs (164 atoms): 2,105 to 6,146 s each on 4 vCPUs (AMD EPYC, Intel Xeon).", "r²SCAN relaxation, 128 runs (164 atoms): 163 to 2,644 s each on 16 vCPUs (AMD EPYC, Intel Xeon).", "HSE06 single point, 4 runs (164 atoms): 470 to 730 s each on 16 vCPUs (AMD EPYC, Intel Xeon)."]}